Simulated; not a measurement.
{"formula": "TiAu", "space_group": "P4/nmm", "property": "relaxed structure and ground state", "method": {"name": "r²SCAN0", "program": "dft", "in_general": "The crystal is relaxed with density functional theory in a plane-wave PAW code, using r²SCAN0, a hybrid of r²SCAN with a quarter of exact exchange, with spin. DFT starts from a learned potential's guess (PET-MAD or PET-OMat) where that lies near the starting structure, and from the starting structure too where the guess goes far. A few collinear magnetic orders are tried wherever a moment survives, and the relaxation keeps the starting symmetry unless such an order lowers it. All this is at 0 K, for perfectly ordered crystals, without zero-point energy, spin–orbit coupling, a Hubbard U or long-range dispersion forces. Here r²SCAN relaxes each crystal first and searches its magnetic orders. r²SCAN0 then relaxes it again on a coarser k-mesh, and its energy is corrected to the usual mesh by the change that r²SCAN shows between the two. In HSE06, where we tested it, that leaves an error of about 2 meV per atom in an insulator, and up to 20 in a metal. Where both functionals give a crystal no moments and a gap of over 0.15 eV, and r²SCAN shows that the coarser mesh displaces its structure, that is corrected in the same way."}, "notes": ["r²SCAN0 began from r²SCAN's result, and ran on a coarser k-mesh. Its energy is corrected to the usual mesh by the change that r²SCAN shows between the two, which in a metal leaves it uncertain by 5 to 20 meV per atom."], "values": {"volume_Å3_per_atom": 16.55, "density_g_per_cm3": 12.29, "formation_energy_eV_per_atom": -0.424, "band_gap_eV": 0.0, "magnetic_order": "none"}, "structure": {"origin_choice": 2, "cell": {"a": 3.282, "c": 6.146}, "sites": [["Ti", "2c", 0.25, 0.25, 0.1354], ["Au", "2c", 0.25, 0.25, 0.6379]], "relaxed_in": "r²SCAN0", "starting_structure": "a calculated one from the Materials Project", "before_relaxation": {"space_group": "P4/nmm", "origin_choice": 2, "cell": {"a": 3.322, "c": 6.103}, "sites": [["Ti", "2c", 0.25, 0.25, 0.1355], ["Au", "2c", 0.25, 0.25, 0.6397]]}}, "notes_on_the_results": {"notes": ["Relaxed TiAu: space group P4/nmm, 4 atoms in the primitive cell, 16.55 Å³ per atom, 12.29 g/cm³", "Neighbours: Ti has 6 Au (4 at 2.71, 1 at 3.06 and 1 at 3.09 Å) and 8 Ti (4 at 2.86 and 4 at 3.28 Å). Au has 6 Ti (4 at 2.71, 1 at 3.06 and 1 at 3.09 Å) and 4 Au at 2.87 Å.", "Formation energy: −0.424 eV per atom, from ω-Ti (space group P6/mmm, ferrimagnetic in the lowest state that our search found in r²SCAN0, unlike the real metal; r²SCAN0 puts this form 99 meV per atom lower than hcp Ti) and fcc Au (space group Fm-3m).", "Magnetism: no moments. No lower state with moments came from a search in r²SCAN, or from a start with high spins in r²SCAN0.", "r²SCAN had relaxed the crystal to 16.83 Å³ per atom.", "Band gap (r²SCAN0): none, so it is a metal."]}, "run_times": {"this_calculation": ["r²SCAN single point, 6 runs (4 atoms): from 3 s (486 k-points, light settings) to 15 s (3,150 k-points) on 4 vCPUs, summing to 39 s.", "r²SCAN relaxation (4 atoms, 512 k-points, 7 steps): 6 s on 4 vCPUs (AMD EPYC).", "r²SCAN relaxation (4 atoms, 3,150 k-points, 6 steps): 10 s on 16 vCPUs (AMD EPYC).", "r²SCAN0 single point, 3 runs (4 atoms, 432 k-points): from 71 s to 8.4 min (spin-polarised) on 16 vCPUs, summing to 12 min.", "r²SCAN0 relaxation (4 atoms, 432 k-points, 6 steps): 3.1 min on 16 vCPUs (AMD EPYC).", "Together these used 4.1 vCPU-hours."]}}